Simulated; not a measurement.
{"formula": "LaCo2Al3", "space_group": "Cmcm", "property": "altermagnetism and spin splitting", "method": {"name": "r²SCAN", "program": "dft", "known_error": "Its classing of a given order agreed with a second analysis for all 137 antiferromagnets in our tests, so it is as sure as the calculated order and structure."}, "notes": ["The remaining notes are on the crystal's structure and ground state.", "r²SCAN puts the magnetic metals Cr, Fe and Co too low in energy beside many of their compounds, so one that has been made can seem unstable, most of all where that element is among its competing phases.", "r²SCAN can give a metal moments that are too large, or that the real one lacks, and can choose the wrong order."], "structure": {"cell": {"a": 10.264, "b": 7.944, "c": 5}, "sites": [["La", "4c", 0, 0.1518, 0.25], ["Co", "8e", 0.2979, 0, 0], ["Al", "4c", 0, 0.5634, 0.25], ["Al", "8g", 0.1974, 0.7737, 0.25]], "relaxed_in": "r²SCAN", "starting_structure": "a calculated one from the Alexandria database"}, "values": {"is_altermagnet": false, "largest_spin_moment_within_a_sphere_μB": 1.26}, "ground_state": {"method": "r²SCAN", "program": "dft", "energy_above_hull_meV_per_atom": 56, "magnetic_order": "antiferromagnetic"}, "notes_on_the_results": {"notes": ["In the calculated order, spins are parallel out to 2.50 Å, and opposed in all of the Co–Co pairs at 4.09 Å and in all at 4.15 Å. The real crystal's pattern can be another.", "It isn't an altermagnet, since an inversion takes one spin's atoms to the other's, which makes the two spins' bands the same at every k-point. None of the orders that were searched is one."]}}